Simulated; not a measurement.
{"formula": "Mg2Ag3Zn3", "space_group": "Pmmm", "property": "electric field gradients and quadrupole couplings", "method": {"name": "r²SCAN", "program": "dft", "known_error": "In our tests on 74 crystals, 83 quadrupole couplings of various elements lay typically 10% from the measured ones, and within 25% four times in five, though small ones can be far off."}, "notes": ["The gradients are for atoms at rest. Vzz is the tensor's principal value of largest size. A coupling is the size of eQVzz/h, for the isotope's tabulated quadrupole moment Q (Stone, IAEA, INDC(NDS)-0833, 2021). A site's number counts its element's sites in the structure's order."], "caution": "Some of these results are doubtful; see the notes after them.", "structure": {"cell": {"a": 4.163, "b": 4.215, "c": 7.47}, "sites": [["Mg", "2q", 0, 0, 0.2524], ["Ag", "1b", 0.5, 0, 0], ["Ag", "1d", 0.5, 0, 0.5], ["Ag", "1e", 0, 0.5, 0], ["Zn", "1g", 0, 0.5, 0.5], ["Zn", "2t", 0.5, 0.5, 0.2576]], "relaxed_in": "r²SCAN", "starting_structure": "a calculated one from the Alexandria database"}, "values": {"sites": {"Mg": {"Vzz_1e21_V_per_m2": -0.16, "asymmetry": 0.96, "isotope": "25Mg", "quadrupole_coupling_size_MHz": 0.792, "highest_NQR_line_MHz": 0.211}, "Ag1": {"Vzz_1e21_V_per_m2": 3.01, "asymmetry": 0.36}, "Ag2": {"Vzz_1e21_V_per_m2": -2.19, "asymmetry": 0.38}, "Ag3": {"Vzz_1e21_V_per_m2": 2.44, "asymmetry": 0.33}, "Zn1": {"Vzz_1e21_V_per_m2": 0.92, "asymmetry": 0.24, "Vzz_axis": "along c", "isotope": "67Zn", "quadrupole_coupling_size_MHz": 2.72, "highest_NQR_line_MHz": 0.806}, "Zn2": {"Vzz_1e21_V_per_m2": 1.24, "asymmetry": 0.48, "Vzz_axis": "along c", "isotope": "67Zn", "quadrupole_coupling_size_MHz": 3.64, "highest_NQR_line_MHz": 1.05}}}, "ground_state": {"method": "r²SCAN", "program": "dft", "energy_above_hull_meV_per_atom": 49, "magnetic_order": "none"}, "notes_on_the_results": {"notes": ["At Zn1, a coarser mesh of k-points changes the gradient by 15%.", "At Zn2, a coarser mesh of k-points changes the gradient by 7%.", "At Mg, Ag1, Ag2 and Ag3, a coarser mesh of k-points may change the gradient by up to a quarter, or by 0.04 × 10²¹ V/m² where it is small.", "Where the asymmetry is near 1, Vzz's sign and axis say little."]}, "run_times": {"this_property": ["r²SCAN single point with electric field gradients, 2 runs (8 atoms): 13 s (1,452 k-points) and 22 s (2,912 k-points) on 16 vCPUs (AMD EPYC)."]}}